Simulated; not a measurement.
{"formula": "Ni9InAl2", "space_group": "P4/mmm", "property": "orbital make-up of the electronic states", "method": {"name": "r²SCAN, with Löwdin's projections of the states", "program": "our DFT code", "known_error": "In our tests on 61 crystals, our DFT code and VASP agreed within 0.05 eV on a centre and 1 point on a share nine times in ten, but another choice of orbitals often changes a share by 10 to 60% of itself, and typically moves a centre by 0.1 eV, or by 0.3 for an early metal's d and 0.7 for a metal's p."}, "notes": ["Our DFT code projects the states on free atoms' orbitals, made orthogonal by Löwdin's method, and our own script averages over energy, so counts and shares are approximate.", "A shell's centre is the mean energy of the middle 80% of its filled states, over all its element's atoms, and its marks are the means around their 10% and 90% points. Its count includes its share of the bonds, so a formally empty shell has one too.", "Energies are from the Fermi level, and states are counted down to −12 eV, or −17 for In 5s, In 5p and Al 3p. A shell may have gaps between its marks, so its centre is a mean and needn't be a level. Weight in a distant band can pull a mark far out, and the centre too.", "Densities of states are of both spins, and are converged to about 5%, except beside narrow peaks and in dips. Those at the Fermi level are averaged over about 0.1 eV, so beside a steep edge they take in its tail.", "The rest of the states lies in shells that aren't named, such as most elements' outer s, or in no orbital, as between the atoms. Most metals' empty p shells aren't projected on, so their neighbours' counts and shares take in part of that weight.", "These states are calculated without spin–orbit coupling, which would split In 5p."], "caution": "The crystal's structure or ground state is in some doubt; see the notes after the results.", "structure": {"cell": {"a": 3.591, "c": 10.722}, "sites": [["Ni", "1a", 0, 0, 0], ["Ni", "2e", 0, 0.5, 0.5], ["Ni", "2g", 0, 0, 0.3391], ["Ni", "4i", 0, 0.5, 0.1799], ["In", "1c", 0.5, 0.5, 0], ["Al", "2h", 0.5, 0.5, 0.3391]], "relaxed_in": "r²SCAN", "starting_structure": "a calculated one from the Alexandria database"}, "values": {"filled_shells": {"Ni 3d": {"electrons_per_atom": 8.9, "centre_eV": -1.95, "lower_mark_eV": -3.7, "upper_mark_eV": -0.7}, "In 5s": {"electrons_per_atom": 1.3, "centre_eV": -6.72, "lower_mark_eV": -9.3, "upper_mark_eV": -2.1}, "In 5p": {"electrons_per_atom": 2.4, "centre_eV": -4.14, "lower_mark_eV": -7.5, "upper_mark_eV": -1.7}, "Al 3p": {"electrons_per_atom": 2.4, "centre_eV": -4.32, "lower_mark_eV": -7.3, "upper_mark_eV": -1.8}}, "states_at_the_fermi_level_per_eV_per_atom": 0.57, "mean_states_per_eV_per_atom_in_ranges_from_the_fermi_level": {"−1.5 to 0 eV": 1.96, "−0.3 to 0 eV": 0.54, "0 to 0.3 eV": 0.67, "0 to 1.5 eV": 0.44}, "shares_at_the_fermi_level_percent": {"Ni 3d": 81, "Al 3p": 4, "In 5p": 2, "In 5s": 2, "the rest": 11}, "states_at_the_fermi_level_per_eV_per_atom_of_its_element": {"Ni 3d": 0.62, "In 5s": 0.11, "In 5p": 0.13, "Al 3p": 0.13}}, "ground_state": {"method": "r²SCAN", "program": "our DFT code", "energy_above_hull_meV_per_atom": 30, "magnetic_order": "ferromagnetic"}, "notes_on_the_results": {"notes": ["Within 1.5 eV of the Fermi level the density of states, per eV and atom and averaged over about 0.1 eV, is highest (3.15) at −1.25 eV. It stays above half of that from −2.03 to −0.58 eV, which reaches beyond those 1.5 eV. Within 1.5 eV of the Fermi level it is lowest (0.28) at +0.75 eV.", "The remaining notes are on the crystal's structure and ground state.", "DFT often gives a metal weak moments that the real one lacks, so this one's may not be real."]}, "run_times": {"this_property": ["Our DFT code, r²SCAN single point with density of states (12 atoms, 400 k-points, 1,944-point k-mesh for the density of states, spin-polarised): 55 s on 16 vCPUs (AMD EPYC)."]}}